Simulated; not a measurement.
{"formula": "Mg7NiO8", "space_group": "P4/mmm", "property": "phonon spectrum", "method": {"name": "harmonic phonons by finite displacements in r²SCAN+U", "program": "The DFT code for the forces and phonopy 4.13 for the interpolation, with our own scripts for the force constants and sums", "known_error": "In our tests of r²SCAN on magnetic insulators, mostly with a U, the highest optical frequency at Γ, without any longitudinal shift, was typically 1% from the measured one and at worst 35% (17 crystals), and the entropy, which lacks the spins' part, up to 22% too low (4)."}, "notes": ["The force constants are from frozen waves at 6 distinct wavevectors, on a superlattice that is at least 8 Å across.", "The LO–TO splitting is from Born charges and ε∞ found by perturbation theory with PBEsol+U, on the crystal as relaxed in PBEsol+U, with a U of 6.2 eV on Ni, so the longitudinal modes and the highest frequency are less sure than the rest.", "The optical frequencies at Γ are without the shift of the longitudinal modes.", "On a superlattice under 10 Å across the displacements may be off by 5% or more, since it has few of the long waves on which they rest.", "The sums over the modes are given whether or not the crystal survives to each temperature, and leave out anharmonicity, thermal expansion and the spins' part.", "An instability between the calculated wavevectors could be missed, as could a weak one to a uniform strain.", "The Debye temperature is that of a Debye spectrum with the same mean frequency, and can lie far from the usual one, which rests on the sound waves.", "The dispersion's lines are in the reciprocal axes of the conventional cell, and run from Γ up to the wave that doubles the primitive cell. A point with * is interpolated, which is least sure for the lowest branches, and can make a real mode imaginary. At ζ = 0 the longitudinal modes have their shift for that direction. On a superlattice under 10 Å across, a low mode with * can be off by half or more, as one was in our test of HfVGe.", "The remaining notes are on the crystal's structure and ground state.", "In our tests on oxides of divalent Mn or Ni, the gap in r²SCAN with a U was mostly too narrow, by up to 1.8 eV.", "r²SCAN+U can choose the wrong magnetic order, or give one to a crystal that really has none."], "values": {"has_imaginary_modes": false, "highest_frequency_cm-1": 690, "optical_frequencies_at_gamma_cm-1": [188, 188, 214, 214, 231, 262, 262, 287, 287, 287, 314, 331, 340, 346, 350, 350, 378, 378, 399, 399, 405, 417, 417, 418, 423, 423, 425, 425, 440, 444, 444, 449, 453, 453, 455, 465, 493, 493, 503, 503, 546, 549, 549, 606, 629], "highest_longitudinal_frequency_at_gamma_cm-1": 688, "frequencies_at_zone_boundary_cm-1": {"Z": [111, 111, 119, 119, 158, 185, 231, 231, 257, 273, 273, 295, 295, 310, 321, 321, 326, 326, 388, 388, 400, 406, 406, 411, 411, 411, 415, 415, 438, 438, 442, 442, 443, 451, 458, 460, 460, 467, 467, 467, 527, 527, 541, 541, 546, 571, 670, 690], "X": [182, 185, 213, 214, 225, 249, 267, 268, 270, 298, 316, 317, 326, 329, 333, 340, 344, 362, 373, 375, 376, 379, 379, 382, 400, 401, 418, 420, 420, 423, 427, 430, 447, 450, 452, 459, 460, 464, 496, 496, 504, 505, 566, 579, 588, 593, 615, 625], "R": [190, 193, 213, 226, 234, 246, 254, 262, 262, 280, 301, 307, 320, 342, 344, 360, 362, 363, 367, 367, 389, 390, 392, 397, 404, 408, 409, 410, 412, 421, 422, 424, 432, 433, 434, 436, 476, 489, 490, 493, 521, 529, 530, 538, 594, 622, 626, 629], "A": [214, 220, 220, 268, 271, 272, 272, 274, 275, 282, 282, 284, 284, 291, 292, 295, 368, 368, 369, 369, 372, 372, 373, 373, 396, 401, 404, 404, 412, 416, 420, 420, 436, 436, 447, 480, 480, 487, 488, 493, 575, 575, 587, 593, 594, 597, 597, 602], "M": [215, 220, 220, 266, 269, 271, 271, 274, 275, 275, 280, 280, 297, 314, 314, 327, 363, 364, 364, 366, 367, 369, 369, 369, 370, 370, 376, 377, 392, 392, 416, 419, 454, 463, 463, 466, 512, 512, 516, 553, 571, 574, 574, 582, 584, 584, 591, 592]}, "dispersion_cm-1": {"(ζ, 0, 0)": {"ζ = 0": [0, 0, 0, 188, 188, 214, 214, 231, 262, 262, 287, 287, 287, 314, 331, 340, 346, 350, 350, 378, 378, 399, 405, 416, 417, 418, 423, 423, 425, 425, 440, 444, 444, 449, 453, 453, 455, 465, 493, 493, 503, 503, 546, 549, 549, 606, 629, 677], "ζ = 1/4*": [114, 114, 167, 212, 212, 215, 245, 254, 262, 272, 287, 308, 309, 315, 316, 343, 351, 359, 365, 389, 390, 397, 401, 401, 408, 410, 411, 418, 425, 428, 430, 434, 441, 446, 450, 452, 463, 467, 482, 491, 522, 530, 534, 535, 564, 610, 624, 662], "ζ = 1/2": [182, 185, 213, 214, 225, 249, 267, 268, 270, 298, 316, 317, 326, 329, 333, 340, 344, 362, 373, 375, 376, 379, 379, 382, 400, 401, 418, 420, 420, 423, 427, 430, 447, 450, 452, 459, 460, 464, 496, 496, 504, 505, 566, 579, 588, 593, 615, 625]}, "(ζ, ζ, 0)": {"ζ = 0": [0, 0, 0, 188, 188, 214, 214, 231, 262, 262, 287, 287, 287, 314, 331, 340, 346, 350, 350, 378, 378, 399, 405, 416, 417, 418, 423, 423, 425, 425, 440, 444, 444, 449, 453, 453, 455, 465, 493, 493, 503, 503, 546, 549, 549, 606, 629, 677], "ζ = 1/4*": [140, 162, 209, 212, 229, 236, 260, 270, 270, 270, 288, 295, 301, 302, 314, 328, 369, 374, 380, 394, 396, 397, 401, 401, 404, 405, 406, 407, 417, 423, 424, 430, 439, 442, 444, 454, 460, 463, 475, 490, 522, 540, 551, 557, 563, 614, 621, 659], "ζ = 1/2": [215, 220, 220, 266, 269, 271, 271, 274, 275, 275, 280, 280, 297, 314, 314, 327, 363, 364, 364, 366, 367, 369, 369, 369, 370, 370, 376, 377, 392, 392, 416, 419, 454, 463, 463, 466, 512, 512, 516, 553, 571, 574, 574, 582, 584, 584, 591, 592]}, "(0, 0, ζ)": {"ζ = 0": [0, 0, 0, 188, 188, 214, 214, 231, 262, 262, 287, 287, 287, 315, 331, 340, 346, 350, 350, 378, 378, 399, 399, 416, 417, 417, 423, 423, 425, 425, 440, 444, 444, 449, 453, 453, 455, 465, 493, 493, 503, 503, 546, 549, 549, 605, 629, 688], "ζ = 1/4*": [60, 60, 88, 162, 162, 225, 225, 226, 268, 268, 273, 289, 289, 295, 325, 337, 338, 338, 377, 384, 384, 402, 402, 413, 413, 415, 418, 418, 432, 432, 441, 444, 444, 450, 455, 455, 457, 466, 479, 479, 517, 517, 546, 546, 546, 583, 654, 690], "ζ = 1/2": [111, 111, 119, 119, 158, 185, 231, 231, 257, 273, 273, 295, 295, 310, 321, 321, 326, 326, 388, 388, 400, 406, 406, 411, 411, 411, 415, 415, 438, 438, 442, 442, 443, 451, 458, 460, 460, 467, 467, 467, 527, 527, 541, 541, 546, 571, 670, 690]}}, "density_of_states": {"bin_width_cm-1": 40, "percent_of_modes": [0, 0, 1, 1, 3, 6, 8, 10, 5, 14, 20, 11, 4, 6, 5, 3, 2, 0]}, "mean_frequency_cm-1": 392, "mean_frequency_by_element_cm-1": {"Mg": 351, "Ni": 232, "O": 448}, "debye_temperature_of_the_mean_frequency_K": 752, "widest_gap_cm-1": 0, "zero_point_energy_meV_per_atom": 72.9, "vibrational_free_energy_meV_per_atom": {"50 K": 73, "100 K": 72, "200 K": 68, "298 K": 57, "600 K": -12, "1000 K": -159}, "vibrational_entropy_J_per_K_mol_atoms": {"50 K": 0.2, "100 K": 1.5, "200 K": 7.6, "298 K": 14.0, "600 K": 28.8, "1000 K": 41.0}, "isochoric_heat_capacity_J_per_K_mol_atoms": {"50 K": 0.6, "100 K": 4.3, "200 K": 13.6, "298 K": 18.5, "600 K": 23.1, "1000 K": 24.2}, "isochoric_specific_heat_at_298_K_J_per_g_K": 0.83, "mean_on_site_force_constant_N_per_m": {"Mg": 191, "Ni": 209, "O": 199}, "rms_displacement_along_one_axis_at_298_K_Å": {"Mg": 0.063, "Ni": 0.058, "O": 0.063}, "rms_displacement_along_one_axis_at_0_K_Å": {"Mg": 0.047, "Ni": 0.037, "O": 0.051}, "rms_displacement_by_axis_at_298_K_Å": {"Mg": {"c": 0.063, "perpendicular to c": 0.063}, "Ni": {"c": 0.058, "perpendicular to c": 0.058}, "O": {"c": 0.063, "perpendicular to c": 0.063}}}, "structure": {"cell": {"a": 4.203, "c": 8.399}, "sites": [["Mg", "1a", 0, 0, 0], ["Mg", "1b", 0, 0, 0.5], ["Mg", "1c", 0.5, 0.5, 0], ["Mg", "4i", 0, 0.5, 0.2513], ["Ni", "1d", 0.5, 0.5, 0.5], ["O", "2e", 0, 0.5, 0.5], ["O", "2f", 0, 0.5, 0], ["O", "2g", 0, 0, 0.2508], ["O", "2h", 0.5, 0.5, 0.2491]], "relaxed_in": "r²SCAN+U (U = 2.4 eV on Ni)", "starting_structure": "a calculated one, made by putting other elements into a structure from the Materials Project or the Crystallography Open Database and relaxing it with the learned potential PET-OMat"}, "ground_state": {"method": "r²SCAN+U", "program": "dft", "energy_above_hull_meV_per_atom": 1, "magnetic_order": "antiferromagnetic"}, "notes_on_the_results": {"notes": ["The zone's boundary is listed only where a wave doubles the cell. The softest mode there has 39% of its kinetic energy on Ni, 33% on Mg and 28% on O, and moves the atoms mostly perpendicular to c. Ni moves furthest.", "The spectrum has no gap wider than 6 cm⁻¹.", "The forces are those of its calculated antiferromagnetic order at 0 K."]}, "run_times": {"this_property": ["r²SCAN+U single point (32 atoms, 32 k-points, spin-polarised): 29 s on 4 vCPUs (AMD EPYC).", "r²SCAN+U single point, 48 runs (spin-polarised): from 11 s (32 atoms, 32 k-points) to 32 s (64 atoms, 16 k-points) on 16 vCPUs (AMD EPYC), summing to 18 min.", "PBEsol+U single point (32 atoms, 36 k-points, spin-polarised): 9 s on 4 vCPUs (AMD EPYC 9R45).", "PBEsol+U single point (32 atoms, 150 k-points, spin-polarised): 6 s on 16 vCPUs (AMD EPYC).", "PBEsol+U relaxation (32 atoms, 36 k-points, spin-polarised, 5 steps): 10 s on 4 vCPUs (AMD EPYC 9R45).", "PBEsol+U single point with band energies, 2 runs (32 atoms, 150 k-points, spin-polarised): 3 s (bands at 66 k-points) and 3 s (bands at 90 k-points) on one H100 GPU.", "PBEsol+U single point with band energies (32 atoms, 150 k-points, bands at 39 k-points, spin-polarised): 24 s on 16 vCPUs (Intel Xeon).", "PBEsol+U DFPT permittivity and Born charges with their ground state (32 atoms, 36 k-points, 144-point k-mesh for the field's response in a reduced basis, spin-polarised): 1.7 min on one H100 GPU.", "phonopy, phonon spectrum and thermal properties from given force constants (16 atoms): 2 s on 4 vCPUs (AMD EPYC).", "phonopy, phonon density of states from given force constants (16 atoms): 2 s on 4 vCPUs (AMD EPYC).", "phonopy, phonon dispersion from given force constants (16 atoms): 1 s on 4 vCPUs (AMD EPYC).", "Together these used 4.9 vCPU-hours and 1.8 min of an H100."]}}